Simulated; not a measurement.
{"material": "amorphous Hf₀.₉Y₀.₁O₁.₉₅ on 4H-SiC", "family": "amorphous insulators on GaN and silicon carbide", "design": {"channel": "4H-SiC", "host": "Hf", "guest": "Y", "share": 0.1, "nitrogen": 0}, "what": "one periodic stack of amorphous Hf₀.₉Y₀.₁O₁.₉₅ and 4H-SiC(0001), with two interfaces", "formula": "Hf32Y4C120H24O82Si120", "method": "Quenched from the melt with the learned potential PET-MAD, and partly relaxed in r²SCAN with the channel's inner planes held. The barriers use this stack's line-up, HSE06 edges for the channel, and dielectric-dependent PBE0 edges for the vibrating glass. The channel is two mirrored halves, whose backs are capped with hydrogen and face each other across a gap.", "check_against_measurements": {"summary": "Barriers for holes were compared with 18 photoemission values from three groups, mostly of simple oxides on GaN. A change of insulator within one group's values was 0.63 eV off, against 1.03 eV for predicting no change, but among the metal oxides alone it was hardly better than predicting no change. Barriers for electrons failed the same check (1.6 eV off, no better than no change), and oxynitrides, the interface's own dipole and the other properties are unchecked.", "properties": {"barrier for holes": {"bar": "missed, with an error in a change of 0.63 eV, where 0.5 was allowed and predicting no change gives 1.03", "least_change_taken_as_resolved": "0.65 eV"}}, "failed": {"barrier for electrons": "an error in a change of 1.63 eV, against a bar of 0.50 and 1.60 for predicting no change"}}, "known_limit": "Against 12 measured cases on GaN and SiC, ten of this method's conduction edges were within about 0.8 eV, as often high as low. MgO's was about 3 eV too low, and that of an oxide of Al and Ti 1.5 eV too high. So a change in the barrier for electrons between insulators was no better than predicting none.", "caveats": ["By our own rule, a cell is partly crystallised if its cations' strongest Bragg peak is over half a perfect crystal's. Glassy ones have 0.15 to 0.4 of it, and some lie between.", "The hybrid's gaps of these glasses can miss those of real films by about 2 eV either way. Silica's is 9.9 eV against a measured 8.9 (Afanas'ev and Stesmans, 2000), and MgO's barriers on GaN are 2.3 eV for holes and 0.1 for electrons, against a measured 1.2 and 2.8 (Supardan and colleagues, 2019)."], "against_photoemission": "This very pair wasn't compared. In the check's HfO₂ on 4H-SiC, the insulator's conduction edge over the channel's valence edge is 0.23 eV above one group's measured value, and the barrier for holes is 0.57 eV above one group's measured value. This design may miss by another amount.", "quench_ps": 13.8, "partly_crystallised": false, "strongest_bragg_peak_of_the_cations": 0.315, "barriers_ev": {"electrons": 1.008, "holes": 2.022}, "r2scan_gap_at_one_k_point_ev": 2.569, "largest_force_left_ev_angstrom": 0.092, "structure_from_learned_potential": {"lattice_angstrom": [[9.228, 5.328, 0.0], [-9.228, 5.328, 0.0], [0.0, 0.0, 46.79]], "sites_fractional": [["Si", 0.0035, 0.5044, 0.5868], ["Si", 0.1647, 0.8343, 0.5848], ["Si", 0.9985, 0.9998, 0.5853], ["Si", 0.1657, 0.3336, 0.5856], ["Si", 0.3314, 0.6654, 0.5851], ["Si", 0.3331, 0.1656, 0.586], ["Si", 0.4977, 0.4958, 0.5862], ["Si", 0.6635, 0.8305, 0.5845], ["Si", 0.5019, 0.9993, 0.5858], ["Si", 0.6654, 0.3313, 0.5858], ["Si", 0.8307, 0.6651, 0.5855], ["Si", 0.8336, 0.1666, 0.5844], ["C", 0.1674, 0.6691, 0.5719], ["C", 0.334, 0.0, 0.5727], ["C", 0.1659, 0.1664, 0.5728], ["C", 0.3327, 0.4986, 0.5725], ["C", 0.4976, 0.8315, 0.572], ["C", 0.4987, 0.3316, 0.5723], ["C", 0.663, 0.6624, 0.572], ["C", 0.8329, 0.999, 0.5718], ["C", 0.667, 0.1664, 0.5719], ["C", 0.8336, 0.4992, 0.5731], ["C", 0.9981, 0.8335, 0.572], ["C", 0.0008, 0.3353, 0.5726], ["Si", 0.1667, 0.6672, 0.5318], ["Si", 0.3336, 0.0001, 0.532], ["Si", 0.1665, 0.1666, 0.532], ["Si", 0.3334, 0.4997, 0.532], ["Si", 0.4992, 0.8329, 0.5318], ["Si", 0.4997, 0.3332, 0.532], ["Si", 0.6656, 0.6654, 0.5319], ["Si", 0.8334, 0.9998, 0.5316], ["Si", 0.6666, 0.1667, 0.5318], ["Si", 0.8335, 0.4997, 0.5324], ["Si", 0.9995, 0.8334, 0.5317], ["Si", 0.0002, 0.3341, 0.532], ["C", 0.1667, 0.5, 0.5185], ["C", 0.3333, 0.8333, 0.5185], ["C", 0.1667, 1.0, 0.5185], ["C", 0.3333, 0.3333, 0.5185], ["C", 0.5, 0.6667, 0.5185], ["C", 0.5, 0.1667, 0.5185], ["C", 0.6667, 0.5, 0.5185], ["C", 0.8333, 0.8333, 0.5185], ["C", 0.6667, 1.0, 0.5185], ["C", 0.8333, 0.3333, 0.5185], ["C", 0.0, 0.6667, 0.5185], ["C", 0.0, 0.1667, 0.5185], ["Si", 0.1667, 0.5, 0.4781], ["Si", 0.3333, 0.8333, 0.4781], ["Si", 0.1667, 1.0, 0.4781], ["Si", 0.3333, 0.3333, 0.4781], ["Si", 0.5, 0.6667, 0.4781], ["Si", 0.5, 0.1667, 0.4781], ["Si", 0.6667, 0.5, 0.4781], ["Si", 0.8333, 0.8333, 0.4781], ["Si", 0.6667, 1.0, 0.4781], ["Si", 0.8333, 0.3333, 0.4781], ["Si", 0.0, 0.6667, 0.4781], ["Si", 0.0, 0.1667, 0.4781], ["C", 0.1667, 0.6667, 0.4646], ["C", 0.3333, 0.0, 0.4646], ["C", 0.1667, 0.1667, 0.4646], ["C", 0.3333, 0.5, 0.4646], ["C", 0.5, 0.8333, 0.4646], ["C", 0.5, 0.3333, 0.4646], ["C", 0.6667, 0.6667, 0.4646], ["C", 0.8333, 0.0, 0.4646], ["C", 0.6667, 0.1667, 0.4646], ["C", 0.8333, 0.5, 0.4646], ["C", 0.0, 0.8333, 0.4646], ["C", 0.0, 0.3333, 0.4646], ["Si", 0.1667, 0.6667, 0.4242], ["Si", 0.3333, 0.0, 0.4242], ["Si", 0.1667, 0.1667, 0.4242], ["Si", 0.3333, 0.5, 0.4242], ["Si", 0.5, 0.8333, 0.4242], ["Si", 0.5, 0.3333, 0.4242], ["Si", 0.6667, 0.6667, 0.4242], ["Si", 0.8333, 0.0, 0.4242], ["Si", 0.6667, 0.1667, 0.4242], ["Si", 0.8333, 0.5, 0.4242], ["Si", 0.0, 0.8333, 0.4242], ["Si", 0.0, 0.3333, 0.4242], ["C", 1.0, 0.5, 0.4109], ["C", 0.1667, 0.8333, 0.4109], ["C", 0.0, 0.0, 0.4109], ["C", 0.1667, 0.3333, 0.4109], ["C", 0.3333, 0.6667, 0.4109], ["C", 0.3333, 0.1667, 0.4109], ["C", 0.5, 0.5, 0.4109], ["C", 0.6667, 0.8333, 0.4109], ["C", 0.5, 1.0, 0.4109], ["C", 0.6667, 0.3333, 0.4109], ["C", 0.8333, 0.6667, 0.4109], ["C", 0.8333, 0.1667, 0.4109], ["Si", 1.0, 0.5, 0.3704], ["Si", 0.1667, 0.8333, 0.3704], ["Si", 0.0, 0.0, 0.3704], ["Si", 0.1667, 0.3333, 0.3704], ["Si", 0.3333, 0.6667, 0.3704], ["Si", 0.3333, 0.1667, 0.3704], ["Si", 0.5, 0.5, 0.3704], ["Si", 0.6667, 0.8333, 0.3704], ["Si", 0.5, 1.0, 0.3704], ["Si", 0.6667, 0.3333, 0.3704], ["Si", 0.8333, 0.6667, 0.3704], ["Si", 0.8333, 0.1667, 0.3704], ["C", 0.1667, 0.6667, 0.357], ["C", 0.3333, 0.0, 0.357], ["C", 0.1667, 0.1667, 0.357], ["C", 0.3333, 0.5, 0.357], ["C", 0.5, 0.8333, 0.357], ["C", 0.5, 0.3333, 0.357], ["C", 0.6667, 0.6667, 0.357], ["C", 0.8333, 0.0, 0.357], ["C", 0.6667, 0.1667, 0.357], ["C", 0.8333, 0.5, 0.357], ["C", 0.0, 0.8333, 0.357], ["C", 0.0, 0.3333, 0.357], ["H", 0.1667, 0.6667, 0.3341], ["H", 0.3333, 0.0, 0.3341], ["H", 0.1667, 0.1667, 0.3341], ["H", 0.3333, 0.5, 0.3341], ["H", 0.5, 0.8333, 0.3341], ["H", 0.5, 0.3333, 0.3341], ["H", 0.6667, 0.6667, 0.3341], ["H", 0.8333, 0.0, 0.3341], ["H", 0.6667, 0.1667, 0.3341], ["H", 0.8333, 0.5, 0.3341], ["H", 0.0, 0.8333, 0.3341], ["H", 0.0, 0.3333, 0.3341], ["Si", 0.0015, 0.5078, 1.0], ["Si", 0.1649, 0.836, 0.9991], ["Si", 0.9958, 0.9972, 0.9983], ["Si", 0.1639, 0.3361, 0.9992], ["Si", 0.3313, 0.6707, 0.9999], ["Si", 0.3322, 0.1721, 0.9989], ["Si", 0.4982, 0.5029, 0.0004], ["Si", 0.6606, 0.8357, 0.9996], ["Si", 0.4995, 0.0046, 0.0009], ["Si", 0.6699, 0.337, 0.0004], ["Si", 0.8272, 0.6659, 0.0009], ["Si", 0.8338, 0.169, 0.9984], ["C", 0.1671, 0.6719, 0.0137], ["C", 0.3314, 0.0044, 0.0126], ["C", 0.163, 0.1666, 0.0119], ["C", 0.3309, 0.502, 0.0131], ["C", 0.4979, 0.8368, 0.0138], ["C", 0.5003, 0.3357, 0.0131], ["C", 0.6628, 0.6699, 0.0134], ["C", 0.8317, 0.0012, 0.0123], ["C", 0.6684, 0.1693, 0.0132], ["C", 0.8325, 0.5027, 0.0139], ["C", 0.9972, 0.8336, 0.013], ["C", 0.9982, 0.3362, 0.0125], ["Si", 0.1668, 0.6677, 0.0538], ["Si", 0.3327, 0.0007, 0.0535], ["Si", 0.1658, 0.1663, 0.0531], ["Si", 0.3327, 0.5003, 0.0536], ["Si", 0.4997, 0.8339, 0.0539], ["Si", 0.4999, 0.3335, 0.0537], ["Si", 0.6659, 0.6674, 0.0539], ["Si", 0.8333, 0.0003, 0.0532], ["Si", 0.6675, 0.1672, 0.0537], ["Si", 0.8332, 0.5004, 0.054], ["Si", 0.9997, 0.8335, 0.0535], ["Si", 0.9996, 0.3336, 0.0533], ["C", 0.1667, 0.5, 0.0671], ["C", 0.3333, 0.8333, 0.0671], ["C", 0.1667, 1.0, 0.0671], ["C", 0.3333, 0.3333, 0.0671], ["C", 0.5, 0.6667, 0.0671], ["C", 0.5, 0.1667, 0.0671], ["C", 0.6667, 0.5, 0.0671], ["C", 0.8333, 0.8333, 0.0671], ["C", 0.6667, 1.0, 0.0671], ["C", 0.8333, 0.3333, 0.0671], ["C", 0.0, 0.6667, 0.0671], ["C", 0.0, 0.1667, 0.0671], ["Si", 0.1667, 0.5, 0.1076], ["Si", 0.3333, 0.8333, 0.1076], ["Si", 0.1667, 1.0, 0.1076], ["Si", 0.3333, 0.3333, 0.1076], ["Si", 0.5, 0.6667, 0.1076], ["Si", 0.5, 0.1667, 0.1076], ["Si", 0.6667, 0.5, 0.1076], ["Si", 0.8333, 0.8333, 0.1076], ["Si", 0.6667, 1.0, 0.1076], ["Si", 0.8333, 0.3333, 0.1076], ["Si", 0.0, 0.6667, 0.1076], ["Si", 0.0, 0.1667, 0.1076], ["C", 0.1667, 0.6667, 0.1211], ["C", 0.3333, 0.0, 0.1211], ["C", 0.1667, 0.1667, 0.1211], ["C", 0.3333, 0.5, 0.1211], ["C", 0.5, 0.8333, 0.1211], ["C", 0.5, 0.3333, 0.1211], ["C", 0.6667, 0.6667, 0.1211], ["C", 0.8333, 0.0, 0.1211], ["C", 0.6667, 0.1667, 0.1211], ["C", 0.8333, 0.5, 0.1211], ["C", 0.0, 0.8333, 0.1211], ["C", 0.0, 0.3333, 0.1211], ["Si", 0.1667, 0.6667, 0.1614], ["Si", 0.3333, 0.0, 0.1614], ["Si", 0.1667, 0.1667, 0.1614], ["Si", 0.3333, 0.5, 0.1614], ["Si", 0.5, 0.8333, 0.1614], ["Si", 0.5, 0.3333, 0.1614], ["Si", 0.6667, 0.6667, 0.1614], ["Si", 0.8333, 0.0, 0.1614], ["Si", 0.6667, 0.1667, 0.1614], ["Si", 0.8333, 0.5, 0.1614], ["Si", 0.0, 0.8333, 0.1614], ["Si", 0.0, 0.3333, 0.1614], ["C", 1.0, 0.5, 0.1748], ["C", 0.1667, 0.8333, 0.1748], ["C", 0.0, 0.0, 0.1748], ["C", 0.1667, 0.3333, 0.1748], ["C", 0.3333, 0.6667, 0.1748], ["C", 0.3333, 0.1667, 0.1748], ["C", 0.5, 0.5, 0.1748], ["C", 0.6667, 0.8333, 0.1748], ["C", 0.5, 1.0, 0.1748], ["C", 0.6667, 0.3333, 0.1748], ["C", 0.8333, 0.6667, 0.1748], ["C", 0.8333, 0.1667, 0.1748], ["Si", 1.0, 0.5, 0.2152], ["Si", 0.1667, 0.8333, 0.2152], ["Si", 0.0, 0.0, 0.2152], ["Si", 0.1667, 0.3333, 0.2152], ["Si", 0.3333, 0.6667, 0.2152], ["Si", 0.3333, 0.1667, 0.2152], ["Si", 0.5, 0.5, 0.2152], ["Si", 0.6667, 0.8333, 0.2152], ["Si", 0.5, 1.0, 0.2152], ["Si", 0.6667, 0.3333, 0.2152], ["Si", 0.8333, 0.6667, 0.2152], ["Si", 0.8333, 0.1667, 0.2152], ["C", 0.1667, 0.6667, 0.2287], ["C", 0.3333, 0.0, 0.2287], ["C", 0.1667, 0.1667, 0.2287], ["C", 0.3333, 0.5, 0.2287], ["C", 0.5, 0.8333, 0.2287], ["C", 0.5, 0.3333, 0.2287], ["C", 0.6667, 0.6667, 0.2287], ["C", 0.8333, 0.0, 0.2287], ["C", 0.6667, 0.1667, 0.2287], ["C", 0.8333, 0.5, 0.2287], ["C", 0.0, 0.8333, 0.2287], ["C", 0.0, 0.3333, 0.2287], ["H", 0.1667, 0.6667, 0.2516], ["H", 0.3333, 0.0, 0.2516], ["H", 0.1667, 0.1667, 0.2516], ["H", 0.3333, 0.5, 0.2516], ["H", 0.5, 0.8333, 0.2516], ["H", 0.5, 0.3333, 0.2516], ["H", 0.6667, 0.6667, 0.2516], ["H", 0.8333, 0.0, 0.2516], ["H", 0.6667, 0.1667, 0.2516], ["H", 0.8333, 0.5, 0.2516], ["H", 0.0, 0.8333, 0.2516], ["H", 0.0, 0.3333, 0.2516], ["Hf", 0.6456, 0.0896, 0.8859], ["O", 0.1183, 0.464, 0.7996], ["O", 0.6052, 0.9089, 0.7558], ["O", 0.1659, 0.3366, 0.6215], ["O", 0.8443, 0.5637, 0.916], ["O", 0.8136, 0.5491, 0.7254], ["Hf", 0.1652, 0.6852, 0.6491], ["Hf", 0.4435, 0.8414, 0.9366], ["Hf", 0.1669, 0.001, 0.6503], ["O", 0.3302, 0.1595, 0.6739], ["O", 0.0402, 0.224, 0.8402], ["O", 0.4347, 0.0193, 0.9151], ["O", 0.5184, 0.0018, 0.6203], ["O", 0.5416, 0.4869, 0.7466], ["O", 0.6661, 0.8292, 0.6188], ["O", 0.979, 0.977, 0.9625], ["Hf", 0.2723, 0.6242, 0.7171], ["O", 0.4485, 0.0778, 0.7734], ["O", 0.4446, 0.4396, 0.6783], ["O", 0.4975, 0.5027, 0.9652], ["O", 0.1579, 0.839, 0.6203], ["O", 0.0272, 0.5273, 0.621], ["O", 0.3213, 0.6523, 0.6205], ["O", 0.8126, 0.659, 0.9659], ["O", 0.8848, 0.1267, 0.9031], ["O", 0.4805, 0.0505, 0.8602], ["O", 0.3024, 0.2948, 0.7807], ["O", 0.5816, 0.3354, 0.8033], ["Hf", 0.9824, 0.7801, 0.9385], ["O", 0.7501, 0.7645, 0.7302], ["O", 0.7801, 0.5881, 0.8544], ["Hf", 0.9928, 0.21, 0.6529], ["O", 0.407, 0.855, 0.8114], ["Y", 0.6538, 0.5905, 0.9274], ["O", 0.5643, 0.1779, 0.6709], ["Hf", 0.1867, 0.3813, 0.769], ["Hf", 0.9555, 0.6086, 0.8749], ["O", 0.9761, 0.8518, 0.6729], ["Hf", 0.5678, 0.6908, 0.7609], ["O", 0.1706, 0.3387, 0.9643], ["Hf", 0.329, 0.3767, 0.9368], ["O", 0.4205, 0.2058, 0.7237], ["O", 0.8298, 0.8216, 0.9192], ["Hf", 0.644, 0.5622, 0.708], ["O", 0.8385, 0.1653, 0.6195], ["Hf", 0.0617, 0.1742, 0.8791], ["O", 0.6977, 0.4527, 0.6778], ["O", 0.4982, 0.013, 0.9656], ["O", 0.8379, 0.164, 0.9627], ["Hf", 0.3823, 0.8641, 0.7695], ["O", 0.971, 0.4932, 0.8385], ["O", 0.1688, 0.3699, 0.6738], ["Hf", 0.9765, 0.9414, 0.7142], ["Hf", 0.7123, 0.5455, 0.8146], ["Hf", 0.5236, 0.3246, 0.6521], ["O", 0.3278, 0.1614, 0.6213], ["Hf", 0.7909, 0.1307, 0.7537], ["O", 0.1618, 0.0699, 0.88], ["Hf", 0.335, 0.5042, 0.6489], ["O", 0.7625, 0.1934, 0.7933], ["O", 0.1361, 0.1176, 0.7299], ["O", 0.3378, 0.6859, 0.9654], ["O", 0.0475, 0.8343, 0.7355], ["O", 0.0276, 0.5831, 0.6783], ["Hf", 0.1968, 0.6613, 0.8219], ["Hf", 0.4601, 0.2772, 0.7654], ["Hf", 0.814, 0.9844, 0.9371], ["O", 0.3335, 0.8423, 0.7252], ["O", 0.2924, 0.5947, 0.8498], ["Hf", 0.6659, 0.0874, 0.6512], ["O", 0.0042, 0.5218, 0.9658], ["O", 0.4268, 0.5768, 0.9165], ["O", 0.3434, 0.1924, 0.9632], ["O", 0.1991, 0.3448, 0.9016], ["O", 0.671, 0.717, 0.6767], ["Hf", 0.8598, 0.4235, 0.6992], ["O", 0.041, 0.4884, 0.8948], ["O", 0.9916, 0.2184, 0.7673], ["O", 0.794, 0.9954, 0.6641], ["O", 0.6228, 0.654, 0.7986], ["O", 0.8414, 0.0293, 0.7207], ["O", 0.6508, 0.3219, 0.6205], ["O", 0.9997, 0.0012, 0.6216], ["O", 0.2452, 0.4199, 0.727], ["Y", 0.2652, 0.9402, 0.8803], ["O", 0.1554, 0.8394, 0.9641], ["Hf", 0.407, 0.0331, 0.6988], ["O", 0.6878, 0.2515, 0.9106], ["Hf", 0.5128, 0.198, 0.9388], ["O", 0.0597, 0.5307, 0.7318], ["O", 0.309, 0.7551, 0.9038], ["Hf", 0.8097, 0.8169, 0.6451], ["O", 0.6481, 0.8419, 0.964], ["O", 0.8583, 0.2692, 0.6699], ["O", 0.1717, 0.7386, 0.7803], ["O", 0.5486, 0.9579, 0.6865], ["O", 0.4847, 0.3464, 0.9179], ["Hf", 0.9921, 0.653, 0.7541], ["Hf", 0.258, 0.5609, 0.8901], ["O", 0.4826, 0.4783, 0.622], ["Y", 0.8957, 0.3806, 0.9324], ["O", 0.1343, 0.7609, 0.8497], ["Hf", 0.9306, 0.3046, 0.8222], ["O", 0.6777, 0.3325, 0.9651], ["O", 0.4913, 0.677, 0.7165], ["O", 0.8267, 0.6768, 0.62], ["O", 0.3545, 0.6397, 0.7634], ["O", 0.7642, 0.2565, 0.7281], ["O", 0.8663, 0.6006, 0.7878], ["O", 0.6256, 0.9237, 0.9123], ["O", 0.0655, 0.789, 0.9011], ["Hf", 0.2536, 0.2642, 0.7021], ["O", 0.2561, 0.8942, 0.6705], ["Hf", 0.6587, 0.8697, 0.7024], ["Y", 0.5601, 0.1122, 0.8178], ["O", 0.0799, 0.1101, 0.6762], ["O", 0.3112, 0.6514, 0.6736], ["O", 0.7569, 0.1819, 0.8496]]}, "structure_after_r2scan": {"lattice_angstrom": [[9.228, 5.328, 0.0], [-9.228, 5.328, 0.0], [0.0, 0.0, 46.79]], "sites_fractional": [["Si", 0.004, 0.5039, 0.5872], ["Si", 0.1667, 0.8332, 0.5846], ["Si", 0.0005, 0.9973, 0.5852], ["Si", 0.1682, 0.3343, 0.585], ["Si", 0.3331, 0.6648, 0.5842], ["Si", 0.3359, 0.1659, 0.5861], ["Si", 0.5011, 0.4969, 0.5857], ["Si", 0.6653, 0.8316, 0.5856], ["Si", 0.5036, 0.9989, 0.5858], ["Si", 0.6673, 0.3315, 0.5858], ["Si", 0.833, 0.6669, 0.5864], ["Si", 0.8352, 0.1674, 0.5838], ["C", 0.168, 0.6677, 0.5718], ["C", 0.3356, 0.9999, 0.5727], ["C", 0.1679, 0.1662, 0.573], ["C", 0.3352, 0.4988, 0.572], ["C", 0.4999, 0.8316, 0.5721], ["C", 0.5007, 0.3317, 0.5723], ["C", 0.6658, 0.6647, 0.5725], ["C", 0.8342, 0.9986, 0.5722], ["C", 0.668, 0.1664, 0.5718], ["C", 0.8349, 0.5002, 0.5736], ["C", 1.0, 0.8319, 0.5719], ["C", 0.0026, 0.336, 0.5724], ["Si", 0.1666, 0.6668, 0.5317], ["Si", 0.334, 0.0001, 0.5321], ["Si", 0.1669, 0.1665, 0.5321], ["Si", 0.3339, 0.4997, 0.5317], ["Si", 0.4999, 0.833, 0.5318], ["Si", 0.5, 0.333, 0.532], ["Si", 0.6663, 0.666, 0.5321], ["Si", 0.8334, 0.9993, 0.5318], ["Si", 0.6666, 0.1666, 0.5317], ["Si", 0.8338, 0.5001, 0.5326], ["Si", 0.9996, 0.8328, 0.5318], ["Si", 0.0005, 0.3344, 0.5319], ["C", 0.1667, 0.5, 0.5185], ["C", 0.3333, 0.8333, 0.5185], ["C", 0.1667, 1.0, 0.5185], ["C", 0.3333, 0.3333, 0.5185], ["C", 0.5, 0.6667, 0.5185], ["C", 0.5, 0.1667, 0.5185], ["C", 0.6667, 0.5, 0.5185], ["C", 0.8333, 0.8333, 0.5185], ["C", 0.6667, 1.0, 0.5185], ["C", 0.8333, 0.3333, 0.5185], ["C", 0.0, 0.6667, 0.5185], ["C", 0.0, 0.1667, 0.5185], ["Si", 0.1667, 0.5, 0.4781], ["Si", 0.3333, 0.8333, 0.4781], ["Si", 0.1667, 1.0, 0.4781], ["Si", 0.3333, 0.3333, 0.4781], ["Si", 0.5, 0.6667, 0.4781], ["Si", 0.5, 0.1667, 0.4781], ["Si", 0.6667, 0.5, 0.4781], ["Si", 0.8333, 0.8333, 0.4781], ["Si", 0.6667, 1.0, 0.4781], ["Si", 0.8333, 0.3333, 0.4781], ["Si", 0.0, 0.6667, 0.4781], ["Si", 0.0, 0.1667, 0.4781], ["C", 0.1667, 0.6667, 0.4646], ["C", 0.3333, 0.0, 0.4646], ["C", 0.1667, 0.1667, 0.4646], ["C", 0.3333, 0.5, 0.4646], ["C", 0.5, 0.8333, 0.4646], ["C", 0.5, 0.3333, 0.4646], ["C", 0.6667, 0.6667, 0.4646], ["C", 0.8333, 0.0, 0.4646], ["C", 0.6667, 0.1667, 0.4646], ["C", 0.8333, 0.5, 0.4646], ["C", 0.0, 0.8333, 0.4646], ["C", 0.0, 0.3333, 0.4646], ["Si", 0.1667, 0.6667, 0.4242], ["Si", 0.3333, 0.0, 0.4242], ["Si", 0.1667, 0.1667, 0.4242], ["Si", 0.3333, 0.5, 0.4242], ["Si", 0.5, 0.8333, 0.4242], ["Si", 0.5, 0.3333, 0.4242], ["Si", 0.6667, 0.6667, 0.4242], ["Si", 0.8333, 0.0, 0.4242], ["Si", 0.6667, 0.1667, 0.4242], ["Si", 0.8333, 0.5, 0.4242], ["Si", 0.0, 0.8333, 0.4242], ["Si", 0.0, 0.3333, 0.4242], ["C", 1.0, 0.5, 0.4109], ["C", 0.1667, 0.8333, 0.4109], ["C", 0.0, 0.0, 0.4109], ["C", 0.1667, 0.3333, 0.4109], ["C", 0.3333, 0.6667, 0.4109], ["C", 0.3333, 0.1667, 0.4109], ["C", 0.5, 0.5, 0.4109], ["C", 0.6667, 0.8333, 0.4109], ["C", 0.5, 1.0, 0.4109], ["C", 0.6667, 0.3333, 0.4109], ["C", 0.8333, 0.6667, 0.4109], ["C", 0.8333, 0.1667, 0.4109], ["Si", 1.0, 0.5, 0.3704], ["Si", 0.1667, 0.8333, 0.3704], ["Si", 0.0, 0.0, 0.3704], ["Si", 0.1667, 0.3333, 0.3704], ["Si", 0.3333, 0.6667, 0.3704], ["Si", 0.3333, 0.1667, 0.3704], ["Si", 0.5, 0.5, 0.3704], ["Si", 0.6667, 0.8333, 0.3704], ["Si", 0.5, 1.0, 0.3704], ["Si", 0.6667, 0.3333, 0.3704], ["Si", 0.8333, 0.6667, 0.3704], ["Si", 0.8333, 0.1667, 0.3704], ["C", 0.1667, 0.6667, 0.357], ["C", 0.3333, 0.0, 0.357], ["C", 0.1667, 0.1667, 0.357], ["C", 0.3333, 0.5, 0.357], ["C", 0.5, 0.8333, 0.357], ["C", 0.5, 0.3333, 0.357], ["C", 0.6667, 0.6667, 0.357], ["C", 0.8333, 0.0, 0.357], ["C", 0.6667, 0.1667, 0.357], ["C", 0.8333, 0.5, 0.357], ["C", 0.0, 0.8333, 0.357], ["C", 0.0, 0.3333, 0.357], ["H", 0.1667, 0.6667, 0.3341], ["H", 0.3333, 0.0, 0.3341], ["H", 0.1667, 0.1667, 0.3341], ["H", 0.3333, 0.5, 0.3341], ["H", 0.5, 0.8333, 0.3341], ["H", 0.5, 0.3333, 0.3341], ["H", 0.6667, 0.6667, 0.3341], ["H", 0.8333, 0.0, 0.3341], ["H", 0.6667, 0.1667, 0.3341], ["H", 0.8333, 0.5, 0.3341], ["H", 0.0, 0.8333, 0.3341], ["H", 0.0, 0.3333, 0.3341], ["Si", 0.0002, 0.508, 0.9995], ["Si", 0.1655, 0.8343, 0.9996], ["Si", 0.9974, 0.998, 0.9996], ["Si", 0.1652, 0.3345, 0.9993], ["Si", 0.3317, 0.6672, 0.0004], ["Si", 0.3333, 0.1689, 0.9996], ["Si", 0.499, 0.4995, 0.0009], ["Si", 0.6616, 0.8329, 0.0003], ["Si", 0.4993, 0.0003, 0.0014], ["Si", 0.6692, 0.3328, 0.0007], ["Si", 0.8266, 0.6635, 0.0016], ["Si", 0.8324, 0.1634, 0.9987], ["C", 0.1667, 0.669, 0.0136], ["C", 0.3319, 0.0017, 0.013], ["C", 0.1652, 0.1667, 0.0125], ["C", 0.3317, 0.4996, 0.0134], ["C", 0.4979, 0.8336, 0.0141], ["C", 0.5009, 0.3331, 0.0135], ["C", 0.6628, 0.6674, 0.0138], ["C", 0.8313, 0.9985, 0.0132], ["C", 0.6678, 0.1658, 0.0135], ["C", 0.8321, 0.5, 0.0142], ["C", 0.9975, 0.8319, 0.0133], ["C", 0.9981, 0.3356, 0.0116], ["Si", 0.1665, 0.6669, 0.0537], ["Si", 0.3327, 0.0003, 0.0536], ["Si", 0.1665, 0.1666, 0.0533], ["Si", 0.3328, 0.4998, 0.0537], ["Si", 0.4998, 0.8333, 0.0541], ["Si", 0.5001, 0.333, 0.0538], ["Si", 0.6658, 0.667, 0.054], ["Si", 0.8327, 0.9997, 0.0536], ["Si", 0.6673, 0.1664, 0.0538], ["Si", 0.8332, 0.4997, 0.0541], ["Si", 0.9996, 0.833, 0.0536], ["Si", 0.9995, 0.3338, 0.053], ["C", 0.1667, 0.5, 0.0671], ["C", 0.3333, 0.8333, 0.0671], ["C", 0.1667, 1.0, 0.0671], ["C", 0.3333, 0.3333, 0.0671], ["C", 0.5, 0.6667, 0.0671], ["C", 0.5, 0.1667, 0.0671], ["C", 0.6667, 0.5, 0.0671], ["C", 0.8333, 0.8333, 0.0671], ["C", 0.6667, 1.0, 0.0671], ["C", 0.8333, 0.3333, 0.0671], ["C", 0.0, 0.6667, 0.0671], ["C", 0.0, 0.1667, 0.0671], ["Si", 0.1667, 0.5, 0.1076], ["Si", 0.3333, 0.8333, 0.1076], ["Si", 0.1667, 1.0, 0.1076], ["Si", 0.3333, 0.3333, 0.1076], ["Si", 0.5, 0.6667, 0.1076], ["Si", 0.5, 0.1667, 0.1076], ["Si", 0.6667, 0.5, 0.1076], ["Si", 0.8333, 0.8333, 0.1076], ["Si", 0.6667, 1.0, 0.1076], ["Si", 0.8333, 0.3333, 0.1076], ["Si", 0.0, 0.6667, 0.1076], ["Si", 0.0, 0.1667, 0.1076], ["C", 0.1667, 0.6667, 0.1211], ["C", 0.3333, 0.0, 0.1211], ["C", 0.1667, 0.1667, 0.1211], ["C", 0.3333, 0.5, 0.1211], ["C", 0.5, 0.8333, 0.1211], ["C", 0.5, 0.3333, 0.1211], ["C", 0.6667, 0.6667, 0.1211], ["C", 0.8333, 0.0, 0.1211], ["C", 0.6667, 0.1667, 0.1211], ["C", 0.8333, 0.5, 0.1211], ["C", 0.0, 0.8333, 0.1211], ["C", 0.0, 0.3333, 0.1211], ["Si", 0.1667, 0.6667, 0.1614], ["Si", 0.3333, 0.0, 0.1614], ["Si", 0.1667, 0.1667, 0.1614], ["Si", 0.3333, 0.5, 0.1614], ["Si", 0.5, 0.8333, 0.1614], ["Si", 0.5, 0.3333, 0.1614], ["Si", 0.6667, 0.6667, 0.1614], ["Si", 0.8333, 0.0, 0.1614], ["Si", 0.6667, 0.1667, 0.1614], ["Si", 0.8333, 0.5, 0.1614], ["Si", 0.0, 0.8333, 0.1614], ["Si", 0.0, 0.3333, 0.1614], ["C", 1.0, 0.5, 0.1748], ["C", 0.1667, 0.8333, 0.1748], ["C", 0.0, 0.0, 0.1748], ["C", 0.1667, 0.3333, 0.1748], ["C", 0.3333, 0.6667, 0.1748], ["C", 0.3333, 0.1667, 0.1748], ["C", 0.5, 0.5, 0.1748], ["C", 0.6667, 0.8333, 0.1748], ["C", 0.5, 1.0, 0.1748], ["C", 0.6667, 0.3333, 0.1748], ["C", 0.8333, 0.6667, 0.1748], ["C", 0.8333, 0.1667, 0.1748], ["Si", 1.0, 0.5, 0.2152], ["Si", 0.1667, 0.8333, 0.2152], ["Si", 0.0, 0.0, 0.2152], ["Si", 0.1667, 0.3333, 0.2152], ["Si", 0.3333, 0.6667, 0.2152], ["Si", 0.3333, 0.1667, 0.2152], ["Si", 0.5, 0.5, 0.2152], ["Si", 0.6667, 0.8333, 0.2152], ["Si", 0.5, 1.0, 0.2152], ["Si", 0.6667, 0.3333, 0.2152], ["Si", 0.8333, 0.6667, 0.2152], ["Si", 0.8333, 0.1667, 0.2152], ["C", 0.1667, 0.6667, 0.2287], ["C", 0.3333, 0.0, 0.2287], ["C", 0.1667, 0.1667, 0.2287], ["C", 0.3333, 0.5, 0.2287], ["C", 0.5, 0.8333, 0.2287], ["C", 0.5, 0.3333, 0.2287], ["C", 0.6667, 0.6667, 0.2287], ["C", 0.8333, 0.0, 0.2287], ["C", 0.6667, 0.1667, 0.2287], ["C", 0.8333, 0.5, 0.2287], ["C", 0.0, 0.8333, 0.2287], ["C", 0.0, 0.3333, 0.2287], ["H", 0.1667, 0.6667, 0.2516], ["H", 0.3333, 0.0, 0.2516], ["H", 0.1667, 0.1667, 0.2516], ["H", 0.3333, 0.5, 0.2516], ["H", 0.5, 0.8333, 0.2516], ["H", 0.5, 0.3333, 0.2516], ["H", 0.6667, 0.6667, 0.2516], ["H", 0.8333, 0.0, 0.2516], ["H", 0.6667, 0.1667, 0.2516], ["H", 0.8333, 0.5, 0.2516], ["H", 0.0, 0.8333, 0.2516], ["H", 0.0, 0.3333, 0.2516], ["Hf", 0.6426, 0.0629, 0.8866], ["O", 0.1152, 0.4243, 0.8015], ["O", 0.5962, 0.8699, 0.7551], ["O", 0.1725, 0.3433, 0.6209], ["O", 0.8408, 0.5239, 0.9166], ["O", 0.8231, 0.545, 0.7247], ["Hf", 0.1789, 0.6825, 0.648], ["Hf", 0.4547, 0.8301, 0.9376], ["Hf", 0.1756, 0.9982, 0.6496], ["O", 0.3377, 0.1421, 0.6767], ["O", 0.0393, 0.1875, 0.8413], ["O", 0.4404, 0.0013, 0.9152], ["O", 0.5194, 0.9987, 0.6203], ["O", 0.5387, 0.4455, 0.7471], ["O", 0.6681, 0.8339, 0.6206], ["O", 0.986, 0.9914, 0.9648], ["Hf", 0.244, 0.5786, 0.7105], ["O", 0.4344, 0.0302, 0.7763], ["O", 0.4431, 0.4228, 0.677], ["O", 0.4987, 0.4935, 0.9658], ["O", 0.1642, 0.835, 0.6201], ["O", 0.0272, 0.5238, 0.6218], ["O", 0.3227, 0.65, 0.6196], ["O", 0.8093, 0.6495, 0.9669], ["O", 0.9015, 0.1096, 0.9054], ["O", 0.4772, 0.0149, 0.8604], ["O", 0.2966, 0.2533, 0.7801], ["O", 0.5763, 0.2901, 0.8045], ["Hf", 0.9842, 0.7145, 0.9399], ["O", 0.7351, 0.7286, 0.7349], ["O", 0.7781, 0.5482, 0.8557], ["Hf", 0.9976, 0.2229, 0.6508], ["O", 0.4091, 0.8128, 0.8112], ["Y", 0.6564, 0.5722, 0.928], ["O", 0.5649, 0.1572, 0.6698], ["Hf", 0.1953, 0.3577, 0.77], ["Hf", 0.9569, 0.5716, 0.8756], ["O", 0.988, 0.8624, 0.6749], ["Hf", 0.56, 0.6419, 0.7641], ["O", 0.1738, 0.3377, 0.9642], ["Hf", 0.3331, 0.3572, 0.9383], ["O", 0.4371, 0.1556, 0.7269], ["O", 0.8457, 0.7967, 0.922], ["Hf", 0.6392, 0.5407, 0.7086], ["O", 0.8415, 0.1722, 0.6188], ["Hf", 0.0714, 0.1506, 0.8805], ["O", 0.6969, 0.4323, 0.6795], ["O", 0.499, 0.0029, 0.9661], ["O", 0.8352, 0.1526, 0.9634], ["Hf", 0.3759, 0.8213, 0.7693], ["O", 0.9703, 0.4508, 0.8412], ["O", 0.1737, 0.3877, 0.6756], ["Hf", 0.9608, 0.8983, 0.7173], ["Hf", 0.7065, 0.4981, 0.8166], ["Hf", 0.527, 0.307, 0.6525], ["O", 0.3359, 0.1618, 0.6218], ["Hf", 0.8003, 0.1102, 0.7534], ["O", 0.1656, 0.0413, 0.8828], ["Hf", 0.3439, 0.5019, 0.6471], ["O", 0.7625, 0.1492, 0.7939], ["O", 0.131, 0.086, 0.7225], ["O", 0.3377, 0.6774, 0.9659], ["O", 0.0381, 0.8163, 0.7439], ["O", 0.0669, 0.5711, 0.682], ["Hf", 0.2023, 0.6245, 0.8228], ["Hf", 0.4564, 0.2332, 0.7666], ["Hf", 0.8269, 0.961, 0.9377], ["O", 0.3357, 0.7995, 0.724], ["O", 0.3, 0.5636, 0.8511], ["Hf", 0.6727, 0.0724, 0.6507], ["O", 0.9973, 0.5309, 0.9645], ["O", 0.435, 0.5595, 0.9174], ["O", 0.3474, 0.1846, 0.9638], ["O", 0.2104, 0.3239, 0.9021], ["O", 0.689, 0.7212, 0.6809], ["Hf", 0.8704, 0.4132, 0.7007], ["O", 0.051, 0.465, 0.8977], ["O", 0.9977, 0.194, 0.7657], ["O", 0.8276, 0.015, 0.6617], ["O", 0.6228, 0.6113, 0.8012], ["O", 0.831, 0.9915, 0.7218], ["O", 0.6549, 0.3221, 0.6204], ["O", 0.0035, 0.9905, 0.6208], ["O", 0.2304, 0.3894, 0.7275], ["Y", 0.2634, 0.9067, 0.8814], ["O", 0.1576, 0.8336, 0.9647], ["Hf", 0.4117, 0.0082, 0.6979], ["O", 0.6944, 0.2262, 0.912], ["Hf", 0.5187, 0.1832, 0.9389], ["O", 0.0517, 0.5048, 0.7332], ["O", 0.318, 0.7355, 0.905], ["Hf", 0.8162, 0.8249, 0.6467], ["O", 0.65, 0.8358, 0.9646], ["O", 0.8564, 0.2675, 0.67], ["O", 0.1686, 0.7, 0.7817], ["O", 0.5636, 0.9453, 0.6866], ["O", 0.4912, 0.3312, 0.9185], ["Hf", 0.9876, 0.6245, 0.7569], ["Hf", 0.2677, 0.5409, 0.8916], ["O", 0.4896, 0.4818, 0.6214], ["Y", 0.9012, 0.3501, 0.9342], ["O", 0.137, 0.7222, 0.8504], ["Hf", 0.9292, 0.2661, 0.8233], ["O", 0.6766, 0.3233, 0.9656], ["O", 0.4739, 0.6273, 0.7183], ["O", 0.8303, 0.6825, 0.6211], ["O", 0.3542, 0.5935, 0.7693], ["O", 0.7822, 0.2478, 0.7293], ["O", 0.8609, 0.548, 0.7899], ["O", 0.6336, 0.9033, 0.912], ["O", 0.065, 0.751, 0.9015], ["Hf", 0.2456, 0.2527, 0.6985], ["O", 0.2516, 0.8765, 0.6705], ["Hf", 0.6266, 0.8319, 0.7099], ["Y", 0.5573, 0.065, 0.818], ["O", 0.1147, 0.1401, 0.6661], ["O", 0.3388, 0.6591, 0.6708], ["O", 0.7553, 0.1465, 0.8505]]}, "definitions": "The barrier for holes is the channel's valence edge less the insulator's, and that for electrons is the insulator's conduction edge less the channel's. By our own rule, the glass's valence edge passes over one filled level for every 20 anions, which in oxides usually puts it 0.2 to 0.7 eV under the highest, and with nitrogen can put it further. Its conduction edge passes over up to as many empty levels that are spread over fewer than ten atoms.", "run_times": ["r²SCAN and HSE06 on the channel's crystal (8 atoms): 8 s on 16 vCPUs (Intel Xeon).", "melt, quench and vibrations of the glass with PET-MAD, 6 runs (106 atoms): 2,317 to 2,906 s each on 4 vCPUs (AMD EPYC).", "r²SCAN relaxation of the glass in the DFT code, 6 runs (106 atoms): 122 to 735 s each on 16 vCPUs (AMD EPYC, Intel Xeon).", "levels of the glass in the DFT code, once with HSE06 and twice with dielectric-dependent PBE0, 6 runs (106 atoms): 489 to 1,132 s each on 16 vCPUs (AMD EPYC, Intel Xeon).", "melt and quench of the insulator on the channel with PET-MAD, 10 runs (286 atoms): 1,287 to 5,938 s each on 16 vCPUs (AMD EPYC).", "r²SCAN relaxation of the stack in the DFT code, 10 runs (382 atoms): 294 to 981 s each on 16 vCPUs (AMD EPYC, Intel Xeon)."]}